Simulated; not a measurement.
{"formula": "CoSe2", "space_group": "Pa-3", "property": "relaxed structure and ground state", "method": {"name": "PBEsol", "program": "dft", "in_general": "The crystal is relaxed with density functional theory in a plane-wave PAW code, using PBEsol, a GGA functional, with spin. DFT starts from a learned potential's guess (PET-MAD or PET-OMat) where that lies near the starting structure, and from the starting structure too where the guess goes far. A few collinear magnetic orders are tried wherever a moment survives, and the relaxation keeps the starting symmetry unless such an order lowers it. All this is at 0 K, for perfectly ordered crystals, without zero-point energy, spin–orbit coupling, a Hubbard U or long-range dispersion forces."}, "structure": {"cell": {"a": 5.73}, "sites": [["Co", "4a", 0, 0, 0], ["Se", "8c", 0.3713, 0.3713, 0.3713]], "relaxed_in": "PBEsol", "starting_structure": "a measured one from the Crystallography Open Database", "before_relaxation": {"space_group": "Pa-3", "cell": {"a": 5.859}, "sites": [["Co", "4a", 0, 0, 0], ["Se", "8c", 0.3795, 0.3795, 0.3795]]}}, "values": {"volume_Å3_per_atom": 15.68, "density_g_per_cm3": 7.66, "formation_energy_eV_per_atom": -0.372, "band_gap_eV": 0.0, "magnetic_order": "none"}, "measured": ["Measured at an unlisted temperature: a = 5.859 Å (Acta Chemica Scandinavica, 1969; COD 9012536). The relaxed volume is 6.5% smaller. In the measured cell, the relaxed fractional coordinates put every atom within 0.09 Å of its measured place."], "notes_on_the_results": {"notes": ["Relaxed CoSe₂: space group Pa-3, 12 atoms in the primitive cell, 15.68 Å³ per atom, 7.66 g/cm³", "Neighbours: Co has 6 Se at 2.37 Å [CoSe₆ octahedron, angles 84 to 96°]. Se has 3 Co at 2.37 Å and 1 Se at 2.56 Å.", "Formation energy: −0.372 eV per atom, from ferromagnetic hcp Co (space group P6_3/mmc) and trigonal Se (space group P3_121).", "Magnetism: no moments. No lower state came from starting with parallel or opposed spins. The first, coarse run had moments, which died in the relaxation.", "Band gap (PBEsol): none, so it is a metal. The density of states at the Fermi level, averaged over about 0.1 eV, is 0.88 per eV per atom."]}, "run_times": {"this_calculation": ["PBEsol single point, 9 runs (12 atoms): from 5 s (256 k-points, light settings) to 16 s (250 k-points, spin-polarised, light settings) on 4 vCPUs, summing to 97 s.", "PBEsol single point, 7 runs (spin-polarised, light settings): from 8 s (12 atoms, 250 k-points) to 28 s (24 atoms, 128 k-points) on 16 vCPUs, summing to 2.2 min.", "PBEsol relaxation, 6 runs (spin-polarised): from 11 s (12 atoms, 250 k-points, 7 steps) to 65 s (24 atoms, 100 k-points, 8 steps) on 16 vCPUs, summing to 3.1 min.", "PBEsol single point, 2 runs (12 atoms, 250 k-points, spin-polarised, light settings): 66 to 90 s each on 16 vCPUs.", "PBEsol single point with band energies (12 atoms, 250 k-points, bands at 69 k-points): 12 s on 4 vCPUs (AMD EPYC).", "Together these used 2.2 vCPU-hours."]}}